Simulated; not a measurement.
{"formula": "TiNbMn2", "space_group": "Fm-3m", "property": "magnetic moments under pressure", "method": {"name": "r²SCAN, from cells of slightly less and more volume with the shape and atoms relaxed, at 0 K", "program": "dft", "known_error": "In our tests of r²SCAN on three strongly magnetic metals, the net moment's fall with pressure was within 12% of the measured one in two of them, but three times too small in YFe₂, and in 29 crystals whose d ln m/d ln V was 1 or more, another meta-GGA found no magnetic order in half, and typically differed by a factor of two in the rest."}, "notes": ["The remaining notes are on the crystal's structure and ground state.", "r²SCAN can give a metal moments that are too large, or that the real one lacks, and can choose the wrong order."], "structure": {"cell": {"a": 6.028}, "sites": [["Ti", "4a", 0, 0, 0], ["Nb", "4b", 0.5, 0.5, 0.5], ["Mn", "8c", 0.25, 0.25, 0.25]], "relaxed_in": "r²SCAN", "starting_structure": "a calculated one from the Open Quantum Materials Database"}, "values": {"log_moment_slope_with_log_volume": 6.68, "hydrostatic_bulk_modulus_GPa": 186}, "ground_state": {"method": "r²SCAN", "program": "dft", "energy_above_hull_meV_per_atom": 36, "magnetic_order": "ferrimagnetic"}, "notes_on_the_results": {"notes": ["With 2% less and more volume (steps of 0.02 in ln V), and the shape and atoms relaxed, in the same magnetic order, the pressure changes by +3.97 and −3.48 GPa, which is a bulk modulus of 186 GPa.", "The integral of the spin density's size, which is 0.68 μB per atom, changes by −11.67% when squeezed and by +15.04% when stretched, so d ln m/d ln V is 6.68. The net moment changes by −0.023 and +0.032 μB per formula unit."]}, "run_times": {"this_property": ["r²SCAN relaxation in a fixed cell, 3 runs (4 atoms, 16×16×16 k-mesh, spin-polarised, 1 step): 5 to 7 s each on 16 vCPUs (AMD EPYC), summing to 18 s."]}}